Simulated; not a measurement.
{"formula": "C30H26N12S2", "space_group": "P-1", "property": "relaxed structure and formation energy", "method": {"name": "r²SCAN+rVV10", "program": "dft", "known_error": "On molecular and organic crystals with hydrogen in our tests, none with a Hubbard U, it put 14 formation energies 0.1 eV per atom below their measured enthalpies, and made volumes 5% too small, on average. Its competing phases and elements may have used any of our builds. Put on one zero, their energies agreed within 0.13 meV per atom in nine of ten, but about one magnetic run in fifty ended in another state."}, "notes": ["The hull is built from a list of measured and predicted phases of these elements, in the same method. Most of those were relaxed by a learned potential and then loosely by DFT, which in a few left the potential's cell as it was.", "The formation energy leaves out zero-point energy, which matters with so much hydrogen, and in our tests those of compounds rich in N–H bonds lay 0.06 to 0.19 eV per atom below their measured enthalpies.", "The cohesive energy is relative to free atoms, and not to free molecules.", "An organic compound can lie far above the hull and still keep, since its bonds change only over high barriers.", "The groups are judged by their atoms' distances, and leave out bonds to metals.", "A label such as C1 counts that element's sites, in the structure's order.", "The formation energy is relative to graphite, H₂ molecules, N₂ molecules and orthorhombic S₈.", "Our list of phases has no other structure of this formula, so none was compared."], "caution": "Some of these results are doubtful; see the notes after them.", "values": {"formation_energy_eV_per_atom": 0.063, "energy_above_hull_meV_per_atom": 260, "cohesive_energy_eV_per_atom": 5.02, "band_gap_eV": 0.53, "gap_is_direct": false, "least_direct_gap_eV": 0.55, "density_g_per_cm3": 1.46, "volume_Å3_per_atom": 10.04, "magnetic_order": "none", "covalent_groups_of_non_metals_per_formula_unit": {"C11H13N3S": 2, "C8N6": 1}, "dimensions_of_bonding": 0, "is_polar": false, "nearest_neighbours_Å": {"H–N": 1.01, "C–H": 1.08, "C–N": 1.15, "C–C": 1.38, "C–S": 1.69}, "neighbours": {"C1 and C5": "3 C at 1.40 to 1.50 Å", "C2, C8, C10 and C13": "1 H at 1.08 to 1.09 Å and 2 C at 1.38 to 1.40 Å (C–C–C 120 to 121°)", "C3, C6 and C14": "1 N at 1.29 to 1.33 Å and 2 C at 1.41 to 1.50 Å", "C4, C11 and C15": "2 H at 1.09 to 1.10 Å (106 to 107° apart) and 2 C at 1.50 to 1.52 Å (C–C–C 111 to 113°)", "C7 and C12": "1 N at 1.15 to 1.16 Å and 1 C at 1.43 Å (N–C–C 178 to 179°)", "C9": "2 N at 1.33 and 1.36 Å (117° apart) and 1 S at 1.69 Å", "H1, H2, H3, H5, H6, H8, H9, H10, H12 and H13": "1 C at 1.08 to 1.10 Å", "H4 and H7": "1 N at 1.02 to 1.03 Å, facing 1 S at 2.31 to 2.42 Å (N–H···S 173°)", "H11": "1 N at 1.01 Å, facing 1 S at 3.38 Å (N–H···S 119°, beyond van der Waals contact), with 1 N to the side at 2.16 Å (N–H···N 103°)", "N1": "2 C at 1.33 Å (117° apart)", "N2 and N5": "1 C at 1.15 to 1.16 Å", "N3": "2 H at 1.01 and 1.02 Å (122° apart) and 1 C at 1.33 Å", "N4": "1 H at 1.03 Å, 1 N at 1.35 Å and 1 C at 1.36 Å (N–N–C 118°)", "N6": "1 C at 1.29 Å and 1 N at 1.35 Å (C–N–N 120°)", "S": "1 C at 1.69 Å"}, "lowest_mixture_of_other_formulas": [{"formula": "C", "share_of_atoms": 0.379}, {"formula": "(NH4)2S", "space_group": "Fm-3m", "share_of_atoms": 0.314, "formation_energy_eV_per_atom": -0.377, "structure_is_from": "OQMD"}, {"formula": "C3H6N6", "space_group": "P2_1/c", "share_of_atoms": 0.25, "formation_energy_eV_per_atom": -0.23}, {"formula": "NH3", "space_group": "P2_13", "share_of_atoms": 0.057, "formation_energy_eV_per_atom": -0.365, "structure_is_from": "the Materials Project"}], "energy_above_that_mixture_meV_per_atom": 260}, "structure": {"cell": {"a": 5.96, "b": 8.242, "c": 15.167, "alpha": 87.19, "beta": 80.35, "gamma": 73.19}, "sites": [["C", "2i", -0.0017, 0.2485, 0.28], ["C", "2i", 0.0108, 0.9728, 0.2259], ["C", "2i", 0.0843, 0.1302, 0.5092], ["C", "2i", 0.1017, 0.3949, 0.2764], ["C", "2i", 0.1119, 0.1072, 0.2241], ["C", "2i", 0.1326, 0.8809, 0.4406], ["C", "2i", 0.1751, 0.2698, 0.5186], ["C", "2i", 0.1967, 0.024, 0.7165], ["C", "2i", 0.1987, 0.2222, 0.9466], ["C", "2i", 0.2113, 0.7498, 0.6625], ["C", "2i", 0.2201, 0.4198, 0.1817], ["C", "2i", 0.2741, 0.7537, 0.3776], ["C", "2i", 0.3074, 0.8849, 0.6601], ["C", "2i", 0.336, 0.1015, 0.1651], ["C", "2i", 0.4131, 0.2597, 0.1475], ["H", "2i", 0.0383, 0.4908, 0.6994], ["H", "2i", 0.0967, 0.8674, 0.1805], ["H", "2i", 0.0862, 0.4518, 0.1376], ["H", "2i", 0.2171, 0.4658, 0.9471], ["H", "2i", 0.2336, 0.3723, 0.3216], ["H", "2i", 0.2759, 0.1272, 0.7167], ["H", "2i", 0.2512, 0.9674, 0.9357], ["H", "2i", 0.301, 0.6397, 0.6203], ["H", "2i", 0.2961, 0.5257, 0.1799], ["H", "2i", 0.4714, 0.882, 0.6161], ["H", "2i", 0.4676, 0.3134, 0.89], ["H", "2i", 0.4283, 0.7546, 0.8215], ["H", "2i", 0.469, 0.2703, 0.0754], ["N", "2i", 0.2143, 0.0115, 0.4502], ["N", "2i", 0.25, 0.3826, 0.5248], ["N", "2i", 0.2999, 0.3455, 0.924], ["N", "2i", 0.328, 0.0634, 0.919], ["N", "2i", 0.3929, 0.652, 0.3268], ["N", "2i", 0.4592, 0.9541, 0.1336], ["S", "2i", 0.0775, 0.7443, 0.9941]], "relaxed_in": "r²SCAN+rVV10", "before_relaxation": {"source": "a measured one from the Crystallography Open Database", "space_group": "P-1", "cell": {"a": 6.136, "b": 8.257, "c": 15.33, "alpha": 86.66, "beta": 78.75, "gamma": 73.89}, "sites": [["C", "2i", 0.0064, 0.2411, 0.2778], ["C", "2i", 0.0191, 0.9679, 0.2241], ["C", "2i", 0.0804, 0.1301, 0.5099], ["C", "2i", 0.11, 0.3872, 0.2739], ["C", "2i", 0.1186, 0.1016, 0.2225], ["C", "2i", 0.1337, 0.8807, 0.4424], ["C", "2i", 0.1706, 0.2714, 0.5197], ["C", "2i", 0.1878, 0.029, 0.7194], ["C", "2i", 0.1971, 0.2235, 0.947], ["C", "2i", 0.2026, 0.7569, 0.6657], ["C", "2i", 0.2291, 0.413, 0.1796], ["C", "2i", 0.2774, 0.7528, 0.3795], ["C", "2i", 0.2975, 0.8912, 0.6637], ["C", "2i", 0.3424, 0.0967, 0.1638], ["C", "2i", 0.4187, 0.2547, 0.146], ["H", "2i", 0.009, 0.509, 0.7027], ["H", "2i", 0.096, 0.873, 0.1829], ["H", "2i", 0.117, 0.437, 0.1388], ["H", "2i", 0.217, 0.453, 0.9442], ["H", "2i", 0.225, 0.362, 0.3164], ["H", "2i", 0.254, 0.117, 0.7179], ["H", "2i", 0.258, 0.982, 0.9336], ["H", "2i", 0.279, 0.661, 0.6262], ["H", "2i", 0.295, 0.511, 0.1756], ["H", "2i", 0.433, 0.888, 0.6235], ["H", "2i", 0.435, 0.324, 0.893], ["H", "2i", 0.441, 0.758, 0.8235], ["H", "2i", 0.47, 0.263, 0.085], ["N", "2i", 0.2151, 0.0119, 0.4518], ["N", "2i", 0.243, 0.3826, 0.5264], ["N", "2i", 0.295, 0.347, 0.9221], ["N", "2i", 0.3241, 0.0658, 0.9199], ["N", "2i", 0.3932, 0.6521, 0.3298], ["N", "2i", 0.4626, 0.9493, 0.1339], ["S", "2i", 0.0711, 0.7456, 0.9924]]}}, "measured": ["Measured at an unlisted temperature: a = 6.136 Å, b = 8.257 Å, c = 15.330 Å, α = 86.66°, β = 78.75° and γ = 73.89° (Beck et al., Acta Crystallographica E, 2014; COD 2239962). The relaxed volume is 3.9% smaller. In the measured cell, the relaxed fractional coordinates put every atom but H within 0.09 Å of its measured place, and every H within 0.24 Å. A measured place of H is often rough, above all where it was found with X-rays, which hardly see H and put it too near the atom that it is bonded to."], "notes_on_the_results": {"notes": ["DFT reaches this structure both by itself and after a learned potential has taken the relaxation's first steps. No distortion of lower symmetry was looked for, except any that an order of spins or orbitals brings, so the crystal may be unstable against one.", "With a gap as narrow as this crystal's, r²SCAN+rVV10 can put the wrong valley lowest, as it does in Ge.", "The strongest bonds, judged by their lengths, form separate C₁₁H₁₃N₃S and C₈N₆ groups, and the shortest contact between those is H–H at 2.30 Å. That joins two of one kind of part, and not parts of different kinds. Between atoms other than H it is C–C at 3.18 Å.", "No moments survive from a start with parallel spins.", "The band gap is indirect, from the zone-boundary point k = (0, 0.5, 0.5) to a point near k = (0.19, −0.15, 0.19). The least direct gap lies at the zone-boundary point k = (0, 0.5, 0.5). Here k is in the reciprocal axes of the conventional cell.", "In our tests on crystals of molecules, so narrow a gap in r²SCAN+rVV10 was typically 25 to 40% narrower than HSE06's, which may itself be too narrow."]}, "run_times": {"relaxation_and_ground_state": ["The learned potential PET-MAD, first guess at the structure, which DFT may not use (70 atoms): 55 s on 4 vCPUs (AMD EPYC).", "r²SCAN+rVV10 single point, 2 runs (70 atoms, spin-polarised): 17 s (18 k-points) and 19 s (16 k-points) on 16 vCPUs (AMD EPYC).", "r²SCAN+rVV10 relaxation, 5 runs (70 atoms): from 20 s (30 k-points, 2 steps) to 57 s (30 k-points, 14 steps) on 16 vCPUs, summing to 2.9 min.", "r²SCAN+rVV10 single point with band energies, 2 runs (70 atoms, 40 k-points): 31 s (bands at 54 k-points) and 81 s (bands at 153 k-points) on 16 vCPUs.", "Together these used 90 vCPU-minutes."]}}